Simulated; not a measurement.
{"formula": "Li2PdPb2", "space_group": "Fddd", "property": "optical response and colour of a metal", "method": {"name": "r²SCAN", "program": "dft", "known_error": "In our tests on 21 metals, its reflectance near 633 nm missed the measured one by 4 percentage points in the median, but by 19 to 28 in copper, TiN and AuAl₂, and in an earlier test by 38 in VN."}, "notes": ["The spectrum is that of independent particles, without local fields or spin–orbit coupling. The free electrons' damping isn't calculated, but taken as 0.1 eV. The transitions between bands are smeared by 0.1 eV, and their lifetimes, which would smooth peaks and dips, are left out.", "A reflectance is a flat surface's at normal incidence, and the colour is that of its mirror reflection in daylight. They and ε are means over polarisations. The film is free-standing and has that mean ε, and the sunlight is AM1.5G. The sphere is far smaller than the wavelength, and a value for a range is a mean over photon energy. The dip is the lowest clear local minimum from 390 to 750 nm, and its place is only rough.", "The lowest plasmon is taken as the first energy at which ε₁ rises through zero with an ε₂ under 2, or under 5 if that zero is sharp. The strongest peak of energy loss can lie far higher. Over 8 eV ε₁ often grazes zero, so the plasmon can be many eV wide, and another zero could have counted. Its energy hasn't been tested against measurement."], "structure": {"origin_choice": 2, "cell": {"a": 6.571, "b": 6.595, "c": 19.868}, "sites": [["Li", "16g", 0.125, 0.125, 0.2966], ["Pd", "8a", 0.125, 0.125, 0.125], ["Pb", "16g", 0.125, 0.125, 0.4457]], "relaxed_in": "r²SCAN", "starting_structure": "a calculated one from the Alexandria database"}, "values": {"unscreened_plasma_energy_of_free_electrons_eV": 5.25, "least_unscreened_plasma_energy_over_polarisations_eV": 4.88, "polarisation_of_plasmon_and_onset": "along b", "lowest_plasmon_eV": 11.72, "interband_onset_eV": null, "reflectance_percent": {"450 nm": 47, "550 nm": 44, "633 nm": 55, "650 nm": 58}, "permittivity_at_633_nm": {"ε1": -4.8, "ε2": 8.1}, "dip_in_reflectance": {"wavelength_nm": 520, "reflectance_percent": 42}, "interband_ε2": {"0.5 eV": 62, "0.75 eV": 30, "1 eV": 27, "1.25 eV": 21, "1.5 eV": 11, "2 eV": 7.8, "3 eV": 9.7, "5 eV": 5.5}, "plasmonic_quality_−ε1/ε2_at_633_nm": 0.6, "colour_CIELAB": {"L*": 73, "a*": 8, "b*": 0, "C*": 8}, "sunlight_absorbed_by_an_opaque_piece_percent": 36, "daylight_through_a_10_nm_film_percent": 43, "width_of_hyperbolic_range_eV": 0.0, "absorption_of_a_small_sphere_in_water_um2_per_um3": {"400 to 700 nm": 26, "700 to 1350 nm": 5.7}, "mean_interband_ε2_from_800_to_2500_nm": 27}, "ground_state": {"method": "r²SCAN", "program": "dft", "energy_above_hull_meV_per_atom": 5, "magnetic_order": "none"}, "notes_on_the_results": {"notes": ["The free electrons' plasma energy is 5.25 eV (5.4 along a, 5.4 along b and 4.9 along c). The plasmon is given for light polarised along b, where the crystal conducts best. With the transitions between bands, the lowest plasmon lies at 11.72 eV, where that polarisation's ε₁ rises through zero and ε₂, with the free electrons' part, is 0.75.", "Up to 8 eV, the mean ε₂ of the transitions between bands has a local peak of 11 at 2.6 eV. For light polarised along b, the ε₂ of the transitions between bands is already over 1 at 0.3 eV, the lowest energy that is looked at, so no onset is given. A clear window, in which it stays under 1 just above the plasmon, is looked for only where the plasmon lies under 5 eV.", "At 633 nm, by axis, ε is −6.3 + 8.1i along a, −6.2 + 8.0i along b and −1.9 + 8.1i along c. Depending on the polarisation, it reflects 60% along a, 60% along b and 45% along c, a contrast of 15 points.", "The absorption of a small sphere of it in water has no strong, clear peak between 0.5 and 5 eV, but rises to 96 μm² per μm³ by 5 eV. The sphere's plasmon needs ε₁ near −3.5 and a small ε₂.", "From 2.25 eV to 2.60 eV, ε₁ is negative for one polarisation and positive for another. But to count as hyperbolic it has to be larger in size than ε₂ in both, and no such range is 0.05 eV wide. Within that stretch it comes nearest at 2.38 eV, where ε is −0.76 + 8.9i along a, −0.72 + 9.1i along b and 0.85 + 11i along c.", "The remaining notes are on the crystal's structure and ground state.", "The crystal's structure is within 0.1 Å of space group I4_1/amd."]}, "run_times": {"this_property": ["r²SCAN single point with independent-particle optics (10 atoms, 297 k-points, 126 bands, k·p interpolation between the k-points): 2.6 min on 4 vCPUs (Intel Xeon)."]}}